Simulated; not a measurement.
{"formula": "Li2HfO3", "space_group": "C2/c", "property": "point defect", "of": {"defect": "interstitial Li"}, "method": {"name": "HSE06 supercell at one k-point, with the atoms held where r²SCAN left them after a search in PBEsol, and corrected for its size", "program": "VASP 6.6.1, with our DFT code for the band gap and the permittivities, and pydefect 0.10.1 for the correction"}, "notes": ["Charges from +1 to −1 were calculated, in a supercell of 96 atoms whose images lie 10.7 Å apart. There, at one mean-value k-point, away from Γ, VASP relaxed seven defect structures with PBEsol, and then, with r²SCAN, the best at each charge that the defect held. A relaxation stops, often at its first step in the second functional, once it is predicted to gain under 4 meV more in the first or 8 meV in the second, and that gain is counted. One that runs out of steps may have up to 50 meV left. The size correction (after Kumagai and Oba) uses a static permittivity of 19 to 47 by axis.", "Only its likeliest places were calculated, so a lower one may have been missed. Only the nearest neighbours are listed, so longer bonds may be left out.", "The remaining notes are on the crystal's structure and ground state.", "The gap in r²SCAN is typically 20 to 30% too narrow, by our tests."], "caution": "Some of these results are doubtful; see the notes after them.", "values": {"host_band_gap_eV": 6.02, "stable_charges": [1, 0], "further_charges_may_be_stable": true, "transition_levels": [{"charges": "+1/0", "above_valence_band_eV": null, "below_conduction_band_eV": null}]}, "structure": {"cell": {"a": 5.363, "b": 8.967, "c": 5.359, "beta": 112.29}, "sites": [["Li", "4e", 0, 0.2407, 0.25], ["Li", "4e", 0, 0.9249, 0.25], ["Hf", "4e", 0, 0.5913, 0.25], ["O", "4c", 0.25, 0.25, 0], ["O", "8f", 0.2298, 0.4243, 0.5135]], "relaxed_in": "r²SCAN", "starting_structure": "a calculated one from the Materials Cloud three-dimensional crystals database, as copied in the data set Massive Atomic Diversity"}, "ground_state": {"method": "r²SCAN", "program": "our DFT code", "energy_above_hull_meV_per_atom": 0, "magnetic_order": "none"}, "notes_on_the_results": {"notes": ["VASP then ran HSE06 on two of the defect's structures and on the perfect cell, with the atoms held. Those are the states that were stable in r²SCAN or might become so, and the hybrid hasn't tested any other charge. The valence-band top is the perfect cell's highest level, moved by r²SCAN's step from its k-point to the true top, and the gap of 6.0 eV is HSE06's by our DFT code. These values leave out spin–orbit coupling, which narrows the ground state's gap by 0.02 eV.", "As the Fermi level rises through the gap, the defect's charge goes from +1 to 0. (+1/0) isn't settled: at a charge of 0, the study in r²SCAN, with self-interaction taken out, traps its electron, and the hybrid binds it less than that study does, and by under 0.6 eV if at all, on a structure from that study. It isn't known whether the defect can turn negative.", "Counting from the valence-band top, the study from r²SCAN's energies, in the same gap, has (+1/0) at 5.48 eV. That study's energy at a charge of 0 isn't plain r²SCAN's, whose self-interaction tends to spread a carrier. The trapped electron's energy is taken from its orbital, as calculated in the same structure without that carrier.", "At a charge of +1, it has 4 O at 1.75 to 2.04 Å.", "With self-interaction taken out, the study in r²SCAN traps an electron 0.54 eV from the conduction-band bottom, at a charge of 0. Methods can differ by half an eV or more on such a carrier, even on one structure.", "These further numbers aren't settled. A state at a charge of 0 isn't counted, since a carrier is bound less than in r²SCAN with its self-interaction taken out. If it is counted, then by HSE06's own states, at +1 and 0, (+1/0) lies 0.04 eV inside the conduction band.", "No starting structure put a second electron into the first one's distortion, so a state with two may lie lower than any here, which would deepen its level or add one.", "HSE06 often makes so wide a gap too narrow, by a few tenths of an eV or, in the widest, by over 2 eV, so levels may lie further from one edge or both than is given, and one just inside the true gap may be missed."], "on_the_method": {"known_error": "This sort of defect wasn't checked systematically, but donors' levels deeper than 0.1 eV were 0.3 eV from measured ones on average, and anion vacancies' 0.5 eV."}}, "run_times": {"this_property": ["Our DFT code, r²SCAN single point (12 atoms, 84 k-points): 6 s on 4 vCPUs (Intel Xeon 6975P-C).", "Our DFT code, HSE06 single point with band energies (12 atoms, 60 k-points, bands at 3 k-points): 42 s on 16 vCPUs (Intel Xeon).", "Our DFT code, r²SCAN single point with band energies (12 atoms, 180 k-points, bands at 4 k-points): 26 s on 4 vCPUs (Intel Xeon 6975P-C).", "Our DFT code, r²SCAN DFPT Γ-point phonons, permittivity and Born charges with their ground state (12 atoms, 84 k-points, further k-points of its own for the field's response): 33 s on 4 vCPUs (AMD EPYC 9R45).", "pydefect, finite-size charge corrections, 12 runs: 2 to 6 s each on 4 vCPUs, summing to 35 s.", "Its runs, timed or not, include those on the perfect crystal, and the semilocal search for the defect's structures."]}}